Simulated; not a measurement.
{"formula": "BaMoO4", "space_group": "P2_1/m", "property": "elastic stiffness", "method": {"name": "r²SCAN, from the stresses under strains of about 1% with the atoms relaxed, at 0 K", "program": "dft", "known_error": "In our tests of r²SCAN on semiconductors and insulators without moments, the bulk modulus was typically 6% from the measured one (167 crystals), and the shear modulus 4%, mostly too high (57)."}, "notes": ["The constants are the independent ones, in Voigt's notation, with x along a and y in the plane of a and b.", "The first three moduli are a polycrystal's, as Hill's means of Reuss's and Voigt's bounds, and they give the sound speeds and the Debye temperature. The hydrostatic bulk modulus is a single crystal's, in the limit of zero pressure. The minimum conductivity is Cahill's estimate of what vibrations alone would carry in the same solid fully disordered, at high temperature, and isn't the crystal's.", "An elastically stable crystal can still have unstable vibrations.", "The remaining notes are on the crystal's structure and ground state.", "In a wide-gap oxide of Ti, V, Nb, Ta, Mo or W, the gap in r²SCAN is typically 0 to 15% below the measured edge of absorption, by our tests."], "caution": "Some of these results are doubtful; see the notes after them.", "values": {"bulk_modulus_GPa": 36.4, "shear_modulus_GPa": 14.5, "young_modulus_GPa": 38.3, "poisson_ratio": 0.32, "elastically_stable": true, "elastic_constants_GPa": {"C11": 56.4, "C12": 43.6, "C13": 29.7, "C22": 78.3, "C23": 20.5, "C33": 66.8, "C44": 7.3, "C55": 13.2, "C66": 35.7, "C15": -6.0, "C25": -5.8, "C35": -19.8, "C46": 0.2}, "density_g_per_cm3": 4.79, "hydrostatic_bulk_modulus_GPa": 29.6, "bulk_modulus_bounds_GPa": [29.6, 43.2], "shear_modulus_bounds_GPa": [10.5, 18.4], "universal_anisotropy_index": 4.2, "bulk_over_shear_modulus": 2.52, "young_moduli_along_x_y_z_GPa": [25.7, 43.9, 28.8], "linear_compressibilities_along_x_y_z_per_TPa": [4.53, 7.31, 22.1], "longitudinal_sound_speed_km_per_s": 3.41, "transverse_sound_speed_km_per_s": 1.74, "mean_sound_speed_km_per_s": 1.95, "debye_temperature_K": 225, "minimum_lattice_thermal_conductivity_W_per_m_K": 0.58}, "measured": ["Measured on BaMoO4 (I41/a): Debye temperature 295 K (calorimetric, relaxation calorimetry at very low temperatures).", "Measured on BaMoO4 (scheelite, I41/a): bulk modulus 56 GPa (high-pressure synchrotron powder X-ray diffraction).", "Measured on BaMoO4 (I41/a): density 4.975 g/cm³ (298 K).", "Measured on BaMoO4 (scheelite, I41/a): density 4.975 g/cm³."], "structure": {"cell": {"a": 4.746, "b": 5.871, "c": 7.492, "beta": 98.77}, "sites": [["Ba", "2e", 0.1579, 0.25, 0.3157], ["Mo", "2e", 0.4341, 0.25, 0.789], ["O", "2e", 0.3615, 0.25, 0.012], ["O", "2e", 0.8044, 0.25, 0.7893], ["O", "4f", 0.3055, 0.0088, 0.6559]], "relaxed_in": "r²SCAN", "starting_structure": "a calculated one from the Alexandria database"}, "ground_state": {"method": "r²SCAN", "program": "dft", "energy_above_hull_meV_per_atom": 55, "magnetic_order": "none"}, "notes_on_the_results": {"notes": ["The crystal is so anisotropic that its polycrystal's moduli are only a rough guide.", "The remaining notes are on the crystal's structure and ground state.", "The crystal lies 55 meV per atom above another structure of this formula, a measured one (COD 2300459) in space group I4_1/a."]}, "run_times": {"this_property": ["r²SCAN relaxation in a fixed cell for the elastic constants, 9 runs (12 atoms, 90 k-points): from 8 s (2 steps) to 15 s (5 steps) on 16 vCPUs (AMD EPYC), summing to 1.9 min."]}}